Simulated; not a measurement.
{"formula": "UAu2", "space_group": "P6/mmm", "property": "magnetic ground state among collinear orders", "method": {"name": "r²SCAN", "program": "dft", "known_error": "On compounds of Ce, Yb and the actinides in our tests, it told rightly whether a magnet has a net moment or is an antiferromagnet in 29 of 41, and gave moments to 30 of 43 that have no magnetic order. Its competing phases and elements may have used any of our builds. Put on one zero, their energies agreed within 0.13 meV per atom in nine of ten, but about one magnetic run in fifty ended in another state."}, "notes": ["The moments are spins alone, and a site's is that within a sphere whose radius is about 0.4 of its atom's shortest bond.", "The values with spin–orbit coupling rest on a further run, with no atom moved and the spins started along c. All the others leave it out. A small change in an actinide's spin doesn't show that the coupling matters little.", "A measured crystal that otherwise matches it is reported with a distortion to a lower symmetry, which the calculated one lacks.", "A partly filled 5f shell has several states in r²SCAN, and a calculation can end in one that is up to 0.1 eV per atom above the lowest, with another gap and another ranking of the magnetic orders. In our tests, r²SCAN's volumes for metals with moments on uranium ran from 4% too small to 7% too large.", "The moments on uranium are the spins alone, without the orbital moment, which opposes the spin and is usually as large or larger. The real moments on uranium, and their order, may be quite different, and in many such metals they vanish.", "The fillings of the 5f orbitals in these states weren't compared, so some of the difference between them may not be a coupling of the spins.", "DFT can miss strong correlation in the 5f bands of uranium, so the real states at the Fermi level may be quite different.", "r²SCAN can give a metal moments that are too large, or that the real one lacks, and can choose the wrong order."], "caution": "Some of these results are doubtful; see the notes after them.", "values": {"magnetic_order": "antiferromagnetic", "kind_of_order_is_decided_in_this_method": true, "net_moment_μB_per_formula_unit": 0.0, "site_moments_μB": {"U": [2.39, -2.39]}, "with_spin_orbit": {"sizes_of_spin_moments_μB": {"U": 2.21}}, "without_it_on_the_same_k_points": {"sizes_of_spin_moments_μB": {"U": 2.39}}, "list_of_orders": [{"order": "the ground state's order (spins opposed in none of the U–U pairs at 3.23 Å and 2/3 at 4.77 Å)", "energy_meV_per_magnetic_atom": -57}, {"order": "parallel spins", "energy_meV_per_magnetic_atom": 0}, {"order": "spins opposed in half of the U–U pairs at 3.23 Å and 2/3 at 4.77 Å", "energy_meV_per_magnetic_atom": 4.4}, {"order": "spins opposed in all of the U–U pairs at 3.23 Å and 2/3 at 4.77 Å", "energy_meV_per_magnetic_atom": 30}]}, "structure": {"cell": {"a": 4.795, "c": 3.152}, "sites": [["U", "1a", 0, 0, 0], ["Au", "2d", "1/3", "2/3", 0.5]], "relaxed_in": "r²SCAN", "starting_structure": "a measured one from the Crystallography Open Database"}, "ground_state": {"method": "r²SCAN", "program": "dft", "energy_above_hull_meV_per_atom": 0}, "notes_on_the_results": {"notes": ["By their coarse meshes of k-points, the list's energies can be several meV off.", "The crystal's relaxation began in space group P-3m1 with 3 atoms in the primitive cell, and ended within 0.03 Å of the higher symmetry of space group P6/mmm.", "Spins are parallel out to 3.15 Å, and opposed in 2/3 of the U–U pairs at 4.79 Å and in 2/3 at 5.74 Å. The spins form alternating (100) layers, 4.2 Å apart.", "This is the lowest state found from seven collinear starts. The list's distances and energies, per U, are from rougher runs with fewer k-points, on the structure relaxed from parallel spins. With the two compared states relaxed and with the full k-points, this state lies 66 meV per U below parallel spins. The list leaves out further states, from +46 up.", "In its magnetic order, a distortion strains the crystal by up to 0.3%, which is averaged out in the structure that is given."]}}